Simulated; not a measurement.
{"material": "amorphous Hf₅₀W₂₇La₂₃ oxide", "nominal_atomic_percent": {"Hf": 15.85, "La": 7.29, "O": 68.3, "W": 8.56}, "how_its_cells_were_made": "The learned potential PET-MAD-S 1.6 cooled 6 melts of about 101 atoms (starting temperature 4200 to 4500 K) at 93 to 99 K/ps, with its pressure corrected to DFT's, to 45% of their starting temperature, and then to 300 K in a few ps. VASP, in r²SCAN+rVV10 without spin, then relaxed each glass's atoms and volume at 0 K. Springs kept the hot anions from pairing. So fast a quench leaves more disorder than a real glass has, and the composition may really crystallise or unmix.", "cell": "Number 4 of 6. One cell's values scatter about the glass's.", "atoms_in_the_cell": {"Hf": 16, "La": 8, "O": 68, "W": 8}, "structure": {"method": "A learned potential's quench, last relaxed in r²SCAN+rVV10 by our DFT code.", "cubic_cell_side_angstrom": 11.228, "positions_angstrom": {"Hf": [[10.4, 9.91, 8.14], [9.06, 8.58, 0.03], [1.75, 1.01, 3.78], [6.43, 4.49, 3.06], [6.14, 6.84, 11.21], [3.04, 8.76, 0.22], [3.27, 5.16, 11.0], [5.96, 10.35, 10.19], [9.32, 8.67, 5.06], [3.41, 3.63, 3.36], [4.48, 10.58, 4.06], [1.58, 9.17, 5.8], [3.45, 6.89, 3.06], [6.63, 9.94, 7.04], [6.24, 8.26, 2.9], [0.02, 10.82, 0.6]], "La": [[7.94, 0.3, 2.1], [4.2, 7.38, 8.27], [8.65, 1.3, 9.7], [3.27, 1.12, 0.52], [8.89, 4.79, 0.61], [8.39, 6.85, 7.96], [9.6, 4.75, 4.51], [2.8, 2.7, 7.22]], "O": [[5.19, 5.9, 6.4], [2.9, 9.25, 9.48], [3.67, 0.92, 3.04], [0.03, 8.69, 0.4], [0.49, 4.81, 5.63], [1.17, 10.14, 7.83], [7.4, 2.81, 1.84], [7.76, 10.24, 11.02], [10.43, 10.89, 9.91], [9.66, 0.55, 7.47], [1.96, 10.37, 0.87], [3.05, 0.44, 6.63], [2.1, 7.56, 4.61], [7.2, 11.1, 8.59], [7.53, 8.57, 4.31], [4.98, 3.14, 2.11], [8.98, 11.05, 4.48], [2.96, 0.89, 9.2], [9.81, 3.3, 9.72], [6.15, 1.15, 0.08], [0.53, 3.05, 7.88], [10.76, 8.48, 3.51], [9.39, 6.85, 5.72], [7.33, 8.04, 1.26], [0.98, 1.46, 0.0], [10.84, 9.85, 5.94], [0.3, 5.94, 2.77], [4.89, 5.79, 9.98], [9.8, 6.97, 1.17], [2.04, 4.12, 9.8], [2.73, 5.41, 7.17], [2.31, 10.38, 4.34], [2.45, 2.61, 4.82], [0.88, 7.39, 6.7], [3.28, 9.05, 6.8], [2.88, 5.35, 4.37], [6.34, 4.98, 0.91], [7.99, 6.67, 10.4], [9.64, 8.44, 9.27], [2.58, 6.93, 10.6], [0.41, 1.08, 5.34], [9.27, 2.4, 5.43], [10.89, 5.6, 8.81], [5.64, 8.4, 10.04], [5.12, 3.13, 7.21], [8.26, 5.31, 2.74], [10.33, 3.3, 2.66], [0.25, 0.72, 2.44], [7.43, 4.71, 7.42], [7.29, 3.38, 10.36], [1.84, 2.67, 2.21], [4.56, 7.67, 1.27], [4.42, 3.25, 10.89], [4.38, 8.6, 3.78], [6.35, 8.06, 7.48], [4.9, 10.35, 8.3], [6.0, 10.33, 2.73], [9.77, 1.55, 0.72], [0.11, 4.01, 0.27], [9.55, 10.06, 1.49], [7.35, 4.24, 4.9], [1.97, 7.85, 1.91], [5.73, 10.83, 5.54], [8.63, 9.3, 6.92], [5.51, 6.3, 3.27], [4.41, 10.35, 0.2], [5.04, 3.82, 4.57], [3.21, 5.18, 1.81]], "W": [[1.74, 6.02, 5.83], [0.2, 4.03, 9.32], [6.09, 2.98, 0.4], [0.08, 2.51, 1.37], [6.04, 4.38, 6.31], [3.03, 10.64, 8.16], [0.1, 7.54, 2.09], [9.92, 0.81, 5.67]]}}, "density": {"method": "The volume that VASP's r²SCAN+rVV10 gave after the learned potential's quench.", "known_error": "It was 4% from the measured density (root mean square) in 45 oxide glasses and dense films.", "g_per_cm3": 7.66}, "thermal_conductivity": {"method": "Calculated by the harmonic theory of Allen and Feldman, in r²SCAN+rVV10 without spin, by our plane-wave PAW DFT code. That relaxed the cell's atoms again at its volume, to 0.003 eV/Å, and found its force constants by perturbation theory, at 500 eV and Γ. They were interpolated to 4×4×4 wavevectors, with the long-ranged forces of the Born charges. A mode's diffusivity sums its couplings to the others by the heat flux, and we gave that sum's delta function a Gaussian's standard deviation of 1 meV, which is four spacings of the lower half of the modes. The modes have Bose–Einstein statistics, and the structure is frozen at every temperature. Anharmonicity, the long free paths of sound waves, any electrons' heat and a film's interfaces are left out.", "known_error": "It usually reads low, and it failed its check on films. For about 55 bulk oxide glasses at room temperature, it gave a median 0.8 of the measured value, and 0.65 to 1.1 for eight in ten. About a quarter of those were measured as diffusivities, which we multiplied by our own heat capacities. For 19 oxide and nitride films the median was 0.8 too, but that range was 0.5 to 1.6, and it predicted the changes between one laboratory's films no better than assuming none. In–Zn and In–Ga–Zn oxides read 0.45 to 0.75, and no oxide of Hf or Zr could be checked. Other temperatures are nearly unchecked, and the cold values can be much lower still, as Si₃N₄'s was at 100 K.", "at_300_k_w_per_m_k": 0.645, "along_x_y_and_z_at_300_k_w_per_m_k": [0.715, 0.627, 0.593], "by_temperature_w_per_m_k": {"100 K": 0.35, "150 K": 0.46, "200 K": 0.541, "250 K": 0.601, "300 K": 0.645, "400 K": 0.701, "500 K": 0.733, "600 K": 0.753}}, "dielectric_response": {"method": "Perturbation theory in r²SCAN+rVV10 by our DFT code, on a shifted 2×2×2 mesh, with the ions' part from the harmonic modes at Γ. One soft mode can dominate that part in a cell.", "known_error": "These weren't themselves checked against measurements. In 356 oxide cells both constants were a median 2% above those of a method in VASP, whose static constant erred by about 25% against measured oxides. That one was 1.6 to 1.8 times too high for five of nine films with much La or Zr, and only 0.4 to 0.6 of the four highest measured constants, those of Nb₂O₅, SrTa₂O₆, LaLuO₃ and a bismuth borate.", "electronic_dielectric_constant": 4.1, "static_dielectric_constant": 18.4, "mean_born_charges_e": {"Hf": 4.9, "La": 4.43, "O": -2.33, "W": 5.59}}, "run_times": ["r²SCAN+rVV10 relaxation, perturbation theory with a field and Allen–Feldman sums in our DFT code (100 atoms): 829 s on 16 vCPUs (AMD EPYC)."]}